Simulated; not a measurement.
{"formula": "RbBaCrF6", "space_group": "Imma", "property": "relaxed structure and formation energy", "method": {"name": "r²SCAN+U (U = 1 eV on Cr)", "program": "dft", "known_error": "On oxides and halides with a U in our tests, it missed measured formation enthalpies by 0.03 eV per atom and volumes by 1% on average. Its competing phases and elements may have used any of our builds. Put on one zero, their energies agreed within 0.13 meV per atom in nine of ten, but about one magnetic run in fifty ended in another state."}, "notes": ["A learned potential took the relaxation's first steps, and DFT finished it. No distortion of lower symmetry was looked for, except any that an order of spins or orbitals brings, so the crystal may be unstable against one.", "The hull is built from a list of measured and predicted phases of these elements, in the same method. Most of those were relaxed by a learned potential and then loosely by DFT, which in a few left the potential's cell as it was.", "The energies of the metals with a U, and of O₂, F₂ and Cl₂, each have a shift that is fitted to measured formation enthalpies.", "In our tests on fluorides of Cr and Co, the method favoured the metal's higher valence by about 0.2 eV per metal atom, which bears on the energy above the hull.", "A label such as F1 counts that element's sites, in the structure's order.", "The formation energy is relative to bcc Rb, bcc Ba, Cr's fitted energy and F₂'s fitted energy.", "Our list of phases has no other structure of this formula, so none was compared.", "In our tests on five chlorides and bromides, the gap in r²SCAN with a U was up to 1.5 eV too narrow. We have tested no fluoride, whose gap may be several eV too narrow.", "r²SCAN+U can choose the wrong magnetic order, or give one to a crystal that really has none."], "caution": "Some of these results are doubtful; see the notes after them.", "values": {"formation_energy_eV_per_atom": -3.443, "energy_above_hull_meV_per_atom": 54, "band_gap_eV": 2.92, "gap_is_direct": true, "least_direct_gap_eV": 2.92, "density_g_per_cm3": 3.98, "volume_Å3_per_atom": 18.03, "magnetic_order": "ferromagnetic", "kind_of_order_is_decided_in_this_method": false, "net_moment_μB_per_formula_unit": 3.0, "dimensions_of_bonding": 3, "is_polar": false, "nearest_neighbours_Å": {"Cr–F": 1.89, "Ba–F": 2.53, "Rb–F": 2.81}, "neighbours": {"Rb": "9 F (1 at 2.81, 4 at 2.95 and 4 at 3.32 Å) [2 more F at 3.79 Å]", "Ba": "8 F (2 at 2.53, 4 at 2.66 and 2 at 2.87 Å) [distorted BaF₈ hexagonal bipyramid]", "Cr": "6 F (4 at 1.89 and 2 at 1.98 Å) [CrF₆ octahedron]", "F1": "2 Cr at 1.98 Å (144° apart) and 2 Ba at 2.87 Å", "F2": "2 Ba at 2.53 Å (114° apart) and 1 Rb at 2.81 Å", "F3": "1 Cr at 1.89 Å, 1 Ba at 2.66 Å and 2 Rb at 2.95 and 3.32 Å"}, "shortest_distances_of_other_pairs_Å": {"Cr–Cr": 3.75, "Ba–Cr": 3.81, "Rb–Cr": 3.91}, "lowest_mixture_of_other_formulas": [{"formula": "Rb2CrF5", "space_group": "Pnma", "share_of_atoms": 0.444, "formation_energy_eV_per_atom": -3.13, "structure_is_from": "the Materials Project"}, {"formula": "BaCrF5", "space_group": "P2_12_12_1", "share_of_atoms": 0.389, "formation_energy_eV_per_atom": -3.615, "structure_is_from": "the Materials Project"}, {"formula": "BaF2", "space_group": "Fm-3m", "share_of_atoms": 0.167, "formation_energy_eV_per_atom": -4.197, "structure_is_from": "the Materials Project"}], "energy_above_that_mixture_meV_per_atom": 54}, "structure": {"cell": {"a": 7.508, "b": 8.505, "c": 10.164}, "sites": [["Rb", "4e", 0, 0.25, 0.5878], ["Ba", "4a", 0, 0, 0], ["Cr", "4c", 0.25, 0.25, 0.25], ["F", "4e", 0, 0.25, 0.1895], ["F", "4e", 0, 0.25, 0.8643], ["F", "16j", 0.2056, 0.0932, 0.378]], "relaxed_in": "r²SCAN+U (U = 1 eV on Cr)", "before_relaxation": {"source": "a calculated one from the Alexandria database", "space_group": "Imma", "cell": {"a": 7.687, "b": 8.628, "c": 10.356}, "sites": [["Rb", "4e", 0, 0.25, 0.5897], ["Ba", "4a", 0, 0, 0], ["Cr", "4c", 0.25, 0.25, 0.25], ["F", "4e", 0, 0.25, 0.1912], ["F", "4e", 0, 0.25, 0.8644], ["F", "16j", 0.2091, 0.0928, 0.3788]]}}, "notes_on_the_results": {"notes": ["Another state ties with parallel spins, which are shown by convention.", "The lowest orders that were compared lie within 1 meV per magnetic atom of each other, so in this method the crystal would order only below about 10 K, if at all, unless other pairs of spins couple more strongly.", "Through its 8 F, Ba shares edges with 2 Ba and 4 Cr. Through its 6 F, Cr shares edges with 4 Ba, and corners with 2 Cr (Cr–F–Cr 144°). That count leaves out Rb.", "The magnetic order is undecided, since the lowest states are too close to rank with confidence.", "The gap depends on the order: in r²SCAN+U and on the same k-points, another state, with opposed spins and no net moment, has a gap that is 0.07 eV wider.", "Occupations of the d shells' natural orbitals, out of 1 for each spin, with U = 1 eV on Cr: Cr, majority 0.98 × 2, 0.97, 0.26, 0.21 and minority 0.22, 0.17, 0.10, 0.08 × 2.", "The band gap is direct, at Γ. Both edges of the gap belong to the majority spin."]}, "run_times": {"relaxation_and_ground_state": ["The learned potential PET-OMat, first guess at the structure, which DFT may not use (18 atoms): 7 s on 4 vCPUs (AMD EPYC).", "r²SCAN+U single point, 8 runs: from 29 s (18 atoms, 3×3×3 k-mesh, spin-polarised, light settings) to 59 s (36 atoms, 12 k-points, spin-polarised, light settings) on 4 vCPUs (Intel Xeon), summing to 5.1 min.", "r²SCAN+U single point, 6 runs (spin-polarised): from 17 s (36 atoms, 16 k-points, light settings) to 53 s (36 atoms, 64 k-points) on 16 vCPUs, summing to 2.7 min.", "r²SCAN+U relaxation (18 atoms, 3×3×3 k-mesh, spin-polarised, 6 steps): 16 s on 16 vCPUs (Intel Xeon).", "r²SCAN+U single point with band energies, 2 runs (18 atoms, 128 k-points, spin-polarised): 21 s (bands at 15 k-points) and 43 s (bands at 52 k-points) on 16 vCPUs (Intel Xeon).", "Together these used 86 vCPU-minutes."]}}